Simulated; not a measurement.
{"film": "amorphous In–Ga–Zn oxide (In:Ga:Zn = 2:2:1)", "defect": "one added H", "method": "Plane-wave PAW DFT in VASP 6.6.1, with the potentials In_d, Ga_d_GW, Zn, O and H, at 450 eV, in a periodic amorphous cell of about 72 metal atoms, made self-consistent at the one k-point (¼, ¼, ¼). Each run begins with a rough one in PBEsol, which in a charged cell gives a BRMIX warning, as it starts from neutral atoms. Every run is a single point at a structure that r²SCAN relaxed in our DFT code, in a cell that a learned potential had quenched. A defect's structure is a minimum from a search about one site. It needn't be the lowest there, nor its charge the stable one. The cell has one defect for about 100 O, and a uniform background cancels any charge. Its O are matched to the perfect film's by the least movement, which also names any vacant site, and a distance from the defect is from the nearest of that site and its H. r²SCAN and LAK are meta-GGAs, and HSE06 is a screened hybrid. A shift is a core electron's binding energy, as XPS sees it, less its element's mean in the perfect cell. An initial-state shift has no hole, and is that of the depth of r²SCAN's 1s level, for the metals too. A shift with the hole comes from the cost in total energy of taking an electron from one atom's O 1s, In 3d, Ga 2p or Zn 2p shell and out of the cell, while the valence electrons relax, without spin, and the atoms and the other core electrons are held. That cost less the 1s level's depth is set against its mean over eight O, or two atoms of that metal, drawn at random from the perfect cell, and the difference is added to the initial-state shift. A defect's cell is aligned with the perfect one on the levels of the half of the atoms that lie furthest from the defect. The atoms described are any hydroxyl's O, the nearest metal to any H on metal and, where electrons are trapped, the nearby metal or pair of metals whose spheres gain most s electrons in r²SCAN. Beside an H, those must also match the metals that hold the electrons in our DFT code. If that leaves no O or no metal, the most changed one is added, which is that within 4 Å whose 1s level the defect moves most, up or down. In, Ga and Zn count as bonded to O within 2.65, 2.35 and 2.5 Å, and to H within 2.45, 2.2 and 2.25, and H to O within 1.3.", "film's_making": "The film is modelled by 8 cubic, periodic and stoichiometric cells of 168 atoms, with no surface and no hydrogen of their own. A learned potential cooled each from a melt, at 10 K/ps from 1,900 to 700 K, at no pressure. r²SCAN relaxed the cells to zero pressure, though a cube keeps a shear stress of about 1 GPa, and aged them: it put a vacancy (neutral, and +2) or a proton at each O, or a hydride beside each metal atom, relaxed, undid that and relaxed again, and kept any form that was over 0.04 eV lower with no O–O or metal–metal bond. A wider search can still find lower ones. A sputtered or ALD film isn't made so, and its structure may differ.", "known_errors": "An initial-state shift can have the wrong sign beside a defect: in our first 450 or so defects, r²SCAN's hole added 0.4 to 1.0 eV at a hydroxyl, and took 0.3 to 1.0 eV from a metal with trapped electrons, 0.2 ± 0.1 from a hydride's metal and 0.1 ± 0.2 from an O beside a vacancy. Beside a charged defect that was alone, with no free carriers, the shifts would be roughly 0.2 eV higher for each positive charge and lower for each negative one, which can be 100% of them, and that isn't added. The few drawn atoms leave the zero of the shifts with a hole unsure by about 0.04 eV, or 8% of a shift of 0.5 eV. In five defects' cells, a cutoff of 600 eV or four k-points moved r²SCAN's shifts by at most 0.01 eV, or 2% of their mean size. Between gases, such shifts were within about 5% of those of PySCF with all electrons, though each metal had only two or three gases. No larger cell was tried, and no second code has repeated a film.", "lab_check": "Against hydroxyls' measured O 1s shifts in eight crystalline hydroxides and oxyhydroxides, r²SCAN's were 14% (0.16 eV) off on average, mostly too small, which passes our bar of 25%. LAK's and HSE06's were 12% off. In amorphous InGaZnO₄, ZnGa₂O₄ and ZnAl₂O₄, seven separations of O 1s from a metal's line, less the same in that metal's own oxide, were 92% (0.23 eV) off in r²SCAN, which misses that bar, though the sources themselves scatter by 0.1 to 0.3 eV. The shifts of metal–metal bonds in GaSe and InSe had the right sign and were 33% too small, but are too few for a test. No shift at a vacancy or a hydride was checked.", "series": "XPS shifts: added H atoms in amorphous In–Ga–Zn oxide (In:Ga:Zn = 2:2:1)", "cell": {"name": "cell 3, site 160", "atoms_with_no_defect": "In28 Ga28 Zn14 O98", "side_Å": 12.84, "film's_density_g/cm³": 5.88}, "charge": "+1", "hydrogen_is": "a hydroxyl", "atoms_within_4_Å_of_the_defect_or_described_below,_by_their_numbers_in_this_cell,_xyz_in_Å": "H 168: 0.00 0.00 0.00; O 160: -0.49 -0.49 -0.72; O 99: 0.76 0.91 1.18; Ga 53: -2.26 0.04 -0.53; O 75: 2.19 -0.08 -1.07; Ga 54: 0.51 -0.36 -2.36; Ga 42: 2.13 1.47 0.04; O 141: -2.25 0.61 1.22; Zn 65: -0.80 1.99 1.56; In 8: 0.69 -0.64 2.58; O 91: -0.82 2.97 -0.20; O 95: 1.39 -2.29 1.56; In 26: 2.33 -2.17 -0.27; O 122: 0.50 1.48 -2.85; O 71: 0.97 -2.48 -1.91; O 109: -1.13 -1.57 2.74; O 111: -2.48 1.22 -1.97; O 128: -1.71 -3.32 -0.18; O 149: -0.96 -0.81 -3.53; Ga 39: -2.73 -0.53 2.64; In 20: -1.03 2.86 -2.34; Ga 31: -0.61 -3.45 -1.61; O 79: -3.63 -1.09 -0.87; O 102: 2.24 3.18 -0.60", "atoms": [{"line": "O 1s of atom 160", "is": "a hydroxyl's O", "neighbours_(and_how_many_O_each_metal_has)": "Ga at 1.86 Å (4 O), Ga at 1.92 Å (6 O); H at 0.996 Å", "from_the_defect_Å": 1.0, "in_the_perfect_film": "Ga at 1.85 Å (4 O), Ga at 1.87 Å (5 O), Ga at 2.07 Å (5 O)", "moved_from_there_Å": 0.77, "initial-state_shift_in_r²SCAN_eV": 0.83, "of_which_the_change_from_the_perfect_film_eV": 0.69, "shift_with_the_hole_eV": {"r²SCAN": 1.72, "LAK": 1.85, "HSE06": 1.74}}, {"line": "Zn 2p of atom 65", "is": "the most changed metal within 4 Å", "neighbours": "O at 1.88, 1.94, 2.01 and 2.03 Å; nearest metal In at 2.92 Å", "from_the_defect_Å": 2.66, "in_the_perfect_film": "O at 1.89, 1.91, 2.00 and 2.02 Å; nearest metal In at 2.92 Å", "moved_from_there_Å": 0.06, "initial-state_shift_in_r²SCAN_eV": -0.2, "of_which_the_change_from_the_perfect_film_eV": 0.26, "shift_with_the_hole_eV": {"r²SCAN": -0.25, "LAK": -0.3, "HSE06": -0.24}}], "other_atoms_within_4_Å": {"columns": "the atom (and its neighbours), its distance from the defect in Å, its initial-state shift in r²SCAN, and the change in that from the perfect film, in eV", "rows": ["O 99 (InGaZn) 1.67 0.40 0.46", "Ga 53 (4 O) 2.32 0.01 0.17", "O 75 (In2Ga2) 2.44 0.53 -0.04", "Ga 54 (6 O, was 5 O) 2.44 -0.10 -0.12", "Ga 42 (4 O) 2.59 0.14 0.16", "O 141 (Ga2Zn) 2.63 -0.07 0.05", "In 8 (5 O) 2.75 0.02 0.10", "O 91 (In3Zn) 3.09 -0.60 0.02", "O 95 (In3) 3.10 0.11 0.01", "In 26 (5 O) 3.20 0.36 0.14", "O 122 (In2Ga) 3.25 -0.57 -0.07", "O 71 (In2Ga2, was In2Ga) 3.28 0.83 0.48", "O 109 (In2Ga) 3.35 -0.28 0.06", "O 111 (InGaZn2) 3.39 0.29 -0.03", "O 128 (In2Ga, was In2GaZn) 3.74 0.00 -0.03", "O 149 (InGaZn, was In2GaZn) 3.75 -0.24 -0.01", "Ga 39 (5 O) 3.83 -0.11 0.02", "In 20 (6 O) 3.84 -0.57 0.00", "Ga 31 (4 O, was 5 O) 3.85 0.30 0.11", "O 79 (In2Ga) 3.89 -0.06 0.17", "O 102 (In2Ga) 3.93 -0.18 0.06"]}, "initial-state_shifts_in_r²SCAN_of_the_cell's_97_O_other_than_a_hydroxyl's": {"mean_change_from_the_perfect_film_of_the_13_within_4_Å_eV": 0.09, "greatest_eV": {"here": 0.94, "at_the_same_sites_in_the_perfect_film": 0.97}, "number_over_+0.8_eV": {"here": 3, "at_the_same_sites_in_the_perfect_film": 1}}, "rough_addition_to_the_shifts_beside_the_defect_if_it_were_alone,_with_no_background_or_free_carriers,_as_a_point_charge_in_the_film's_calculated_static_permittivity_eV": 0.21, "mean_seconds_for_one_hole_on_16_vCPUs,_with_the_last_two_starting_from_r²SCAN's_orbitals": {"the start in PBEsol": 308, "r²SCAN": 594, "LAK": 765, "HSE06": 3202}, "run_times": ["r²SCAN ground state, with core levels and field gradients, in VASP, 2 runs (168 to 169 atoms): 615 to 775 s each on 16 vCPUs (AMD EPYC).", "single points with a core hole in r²SCAN, then LAK, then HSE06, in VASP, 2 runs (169 atoms): 4,467 to 5,274 s each on 16 vCPUs (AMD EPYC, Intel Xeon).", "LAK ground state, with core levels and field gradients, in VASP (169 atoms): 527 s on 16 vCPUs (AMD EPYC).", "HSE06 ground state, with core levels and field gradients, in VASP (169 atoms): 2,540 s on 16 vCPUs (AMD EPYC)."]}